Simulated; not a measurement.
{"formula": "CeAg3Br2Cl6", "space_group": "C2/m", "property": "plasma frequency and Fermi velocity", "method": {"name": "r²SCAN+rVV10", "program": "The DFT code and BoltzTraP2 26.3.1", "known_error": "In our tests on 28 metals, its plasma frequencies missed the measured ones by 13% in the median and were mostly too high, most of all in the magnets Fe and FeSn, at 1.7 and 2.6 times the measured."}, "notes": ["BoltzTraP2 interpolated the bands from 205 irreducible k-points. The sums over the Fermi surface are at 300 K, without spin–orbit coupling. The plasma frequency is Drude's, unscreened. All electrons are taken to have one mean free path λ, which isn't calculated. Correlations that make electrons heavier are left out.", "Where Ce's 4f states lie at the Fermi level, their correlation can make the real velocity and plasma frequency far lower.", "The remaining notes are on the crystal's structure and ground state.", "r²SCAN leaves the 4f electron of trivalent Ce at the Fermi level, which can make an insulator a metal. A partly filled 4f shell has several states in r²SCAN, and a calculation can end in one that is up to 0.1 eV per atom above the lowest."], "caution": "The crystal's structure or ground state is in some doubt; see the notes after the results.", "values": {"plasma_frequency_eV": 1.26, "rms_fermi_velocity_1e5_m_per_s": 1.6, "resistivity_times_mean_free_path_1e-16_ohm_m2": 53.5, "lowest_plasma_frequency_eV": 1.04, "highest_plasma_frequency_eV": 1.54, "resistivity_times_mean_free_path_along_best_axis_1e-16_ohm_m2": 39.3, "resistivity_times_mean_free_path_along_worst_axis_1e-16_ohm_m2": 68.6}, "structure": {"cell": {"a": 13.289, "b": 7.709, "c": 6.048, "beta": 92.72}, "sites": [["Ag", "2a", 0, 0, 0], ["Ag", "4f", 0.25, 0.25, 0.5], ["Ce", "2d", 0, 0.5, 0.5], ["Br", "4i", 0.1704, 0, 0.241], ["Cl", "4i", 0.3463, 0, 0.7592], ["Cl", "8j", 0.0846, 0.2508, 0.7495]], "relaxed_in": "r²SCAN+rVV10", "starting_structure": "a calculated one from the Alexandria database"}, "ground_state": {"method": "r²SCAN+rVV10", "program": "dft", "energy_above_hull_meV_per_atom": 33, "magnetic_order": "none"}, "notes_on_the_results": {"notes": ["The plasma frequency is 1.54 eV at 8° from [101], 1.14 at 30° from c and 1.04 along b, with a root mean square of 1.26. On their own k-mesh, these sums have 0.61 states per eV and atom at the Fermi level.", "The resistivity times λ is 39.3 × 10⁻¹⁶ Ω m² at 14° from [101], 62.3 at 27° from [10−1] and 68.6 along b, with a harmonic mean of 53.5.", "The remaining notes are on the crystal's structure and ground state.", "By the formula's charges, there are holes on its Ag or its anions, which r²SCAN+rVV10 may spread too far. So the real crystal may have moments or a gap, as most other salts with such holes do in our calculations."]}, "run_times": {"this_property": ["r²SCAN+rVV10 single point with band energies, 3 runs (12 atoms, 150 k-points): from 12 s (bands at 320 k-points) to 26 s (bands at 205 k-points) on 16 vCPUs, summing to 51 s.", "BoltzTraP2, band interpolation and Boltzmann transport, 2 runs (12 atoms, 4 bands): 2 s (72 irreducible k-points) and 2 s (205 irreducible k-points) on 4 vCPUs (Intel Xeon).", "Together these used 14 vCPU-minutes."]}}